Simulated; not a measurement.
{"formula": "Rb2ZnCrS4", "space_group": "Fddd", "property": "refractive index and optical absorption", "method": {"name": "r²SCAN+rVV10 by independent particles, moved to HSE06's gap, without excitons, local fields, phonons or spin–orbit coupling", "program": "dft", "known_error": "We have no test on magnets, and in our tests on 54 other crystals with direct gaps over 1.2 eV, it missed the refractive index measured below the gap by 3% on average."}, "notes": ["In a magnet one shift for all transitions is crude, and those within an ion's own shell, which colour many such crystals, are missing.", "HSE06 can open a false gap in a magnetic chalcogenide, pnictide or intermetallic compound of V, Cr, Fe, Co or Ni that is really a metal, or make a real gap far too wide: in one of our tests three times the measured one.", "The onsets share the error of HSE06's gap. In our tests on 44 magnetic insulators of 3d metals, HSE06 missed the measured gap, mostly an edge of absorption, by 0.7 eV on average, and was usually too wide.", "The remaining notes are on the crystal's structure and ground state.", "Without a U, the gap in r²SCAN+rVV10 of a compound with moments on an open d shell can be several times too narrow.", "r²SCAN+rVV10 can choose the wrong magnetic order, or give one to a crystal that really has none."], "caution": "Some of these results are doubtful; see the notes after them.", "structure": {"origin_choice": 2, "cell": {"a": 5.639, "b": 13.105, "c": 23.309}, "sites": [["Rb", "16g", 0.125, 0.125, 0.3025], ["Zn", "8a", 0.125, 0.125, 0.125], ["Cr", "8b", 0.125, 0.125, 0.625], ["S", "32h", 0.1077, 0.2792, 0.8223]], "relaxed_in": "r²SCAN+rVV10", "starting_structure": "a calculated one from the Alexandria database"}, "values": {"refractive_index_at_long_wavelengths": 2.14, "electronic_permittivity": 4.57, "refractive_index_at_589_nm": 2.35, "refractive_index_at_589_nm_by_polarisation": {"along a": 2.45, "along b": 2.32, "along c": 2.28}, "birefringence_at_long_wavelengths": 0.154, "birefringence_at_589_nm": 0.171, "abbe_number": null, "onset_of_direct_absorption_at_1_per_μm_eV": 2.37, "onset_above_band_gap_eV": 0.02, "onset_of_direct_absorption_at_10_per_μm_eV": 2.46, "direct_absorption_at_589_nm_per_μm": 0, "efficiency_of_an_ideal_solar_cell_0.5_μm_thick_by_direct_absorption_percent": 14.7}, "ground_state": {"method": "r²SCAN+rVV10", "program": "dft", "energy_above_hull_meV_per_atom": 67, "magnetic_order": "antiferromagnetic"}, "notes_on_the_results": {"notes": ["Every transition is moved up by 1.05 eV, which makes the least direct gap 2.37 eV, as in HSE06. The band gap in HSE06 is 2.35 eV, and without phonons nothing is absorbed between the two.", "The transition across r²SCAN+rVV10's least direct gap is weak: its Kane energy 2|p|²/m is 0.16 eV, as a mean over polarisations (0.01 along a, 0.39 along b and 0.08 along c). That is summed over the 2 transitions within about 0.03 eV of the lowest. The first transition at that point whose mean Kane energy is 1 eV or more lies 1.88 eV higher. But absorption is strong just above that gap, so the transition across the least direct gap doesn't describe the edge.", "The polarisations' onsets lie close together: their spread, from where one reaches 1 per μm to where all do, is 0.03 eV.", "Up to 9 eV, the mean ε₂, smoothed by 0.1 eV, has peaks of 2.2 at 2.7 eV, 2.8 at 3.7 eV, 3.2 at 4.6 eV and 5.5 at 5.5 eV.", "The mean index rises by 0.2504 from 656 to 486 nm, for an Abbe number of 5.4, which doesn't count, since the crystal absorbs at or near those wavelengths.", "Sunlight (AM1.5G) offers 8.2 mA/cm² above the band gap of 2.35 eV, of which a film 500 nm thick on a mirror, with no reflection at its front, absorbs 7.8. With only the radiative loss of a perfect absorber with that gap, a film's efficiency would be 14.7%.", "The order of its spins splits polarisations that the given structure makes alike, so the spread of the onsets is unsure, and the birefringence may owe something to that order."]}, "run_times": {"this_property": ["HSE06 single point with band energies (32 atoms, 6 k-points, bands at 8 k-points, spin-polarised): 1.7 min on 32 vCPUs (Intel Xeon).", "r²SCAN+rVV10 single point with independent-particle optics (32 atoms, 60 k-points, 310 bands, k·p interpolation between the k-points, spin-polarised): 2.3 min on 16 vCPUs (AMD EPYC).", "r²SCAN+rVV10 single point with independent-particle optics (32 atoms, 60 k-points, 1 k-point for the optics, 69 empty bands, spin-polarised): 2.3 min on 16 vCPUs (Intel Xeon).", "Together these used 2.2 vCPU-hours."]}}